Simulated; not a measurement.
{"material": "amorphous SiO₂/largely crystalline HfO₂ with an oxide layer of 50% Mo and 50% Pr", "family": "dipole layers between amorphous silica and largely crystalline hafnia", "design": {"dopant": "Pr", "codopant": "Mo", "share": 50}, "added_cations_1e14_per_cm2": {"Mo": 3.63, "Pr": 3.63}, "method": "Learned potentials made this structure. NEP89 quenched the two films, and PET-MAD relaxed them, and then, with every mass set to 25 u, melted the middle of the stack at 5000 K, held it at 3200 K for 4.5 ps, cooled it to 1400 K in 9 ps and then to 100 K, and relaxed it. r²SCAN in our DFT code at 500 eV (PAW, Γ point, dipole correction) then relaxed it for up to 12 steps, towards 0.12 eV/Å. Atoms tagged 0 stayed where the potentials put them, and those tagged 2 moved as one body. The undoped stacks' and crystalline oxides' values were calculated beforehand in our DFT code, with the same PAW files. A threshold shift is the vacuum step of a blank, which is the same stack with a layer of HfO₂, less this stack's. The learned potential is poor for open 4f shells, so it melted La in place of Pr, and only the DFT relaxation tells the two apart. There Pr is trivalent, with its 4f electrons held in the core, so their levels are left out of the gap.", "check_against_measurements": "This method missed its check: for six elements, differences between mean shifts were 0.32 V off, where 0.25 was allowed and predicting no change gives 0.44. That supports a large change's direction, and not its size. The other quantities are unchecked. No measured shift was compared for Mo. No measured shift was compared for Pr.", "limits": "There is no silicon channel, gate metal or fixed charge, and the layer was put at the interface by hand. The potentials have no explicit long-range electrostatics. PET-MAD's energies favour large dipoles more than r²SCAN's do, so it probably exaggerates differences between layers. The slab's free faces can set its gap. The melt's height is fixed by an assumed volume for each oxide, which the added thickness mostly repeats.", "note": "This is one small glass. Its step scatters from glass to glass by 0.6 to 1.2 V, depending on the layer, so only the mean of many is a prediction. A state's shares are as our DFT code divides it among the atoms, and another division would give other shares.", "caution": "Some of these results are doubtful; see the notes after them.", "zero_of_the_shifts": "The blank only adds HfO₂ to HfO₂, which should shift nothing, yet its vacuum step lies 0.26 ± 0.05 V from that of the stack with no layer, for an unknown cause. So the zero of these shifts is unsure by about that much, and those from the blank were mostly more negative than the measured ones.", "threshold_shift_of_all_cells_V": {"mean": -0.447, "standard_error": 0.077, "cells": 127, "mean_from_the_stack_with_no_layer": -0.185}, "r2SCAN": {"vacuum_step_hafnia_less_silica_eV": -0.946, "slab_gap_eV": 2.134, "highest_filled_state_shares": {"O": 0.95, "Si": 0.0, "Hf": 0.05, "Pr": 0.0, "Mo": 0.0}, "lowest_empty_state_shares": {"O": 0.38, "Si": 0.01, "Hf": 0.02, "Pr": 0.0, "Mo": 0.58}, "threshold_shift_V": -0.443, "largest_force_left_eV_per_angstrom": 0.078, "dopants": {"Mo": {"effective_coordination_number": 4.43, "oxygen_bond_angstrom": 1.832, "share_of_its_oxygens_on_Si": 0.15, "share_of_its_oxygens_on_Hf": 0.6}, "Pr": {"effective_coordination_number": 5.67, "oxygen_bond_angstrom": 2.429, "share_of_its_oxygens_on_Si": 0.3, "share_of_its_oxygens_on_Hf": 0.74}}, "Si_O_Si_bridges": 44, "oxygens_on_one_Si": 8, "O_O_bonds": 0}, "structure_from_the_learned_potentials": {"cell_angstrom": [10.5, 10.5, 30.0], "elements": "O O O Si O O Si Si O O O O O O Si O O Si Si O O O Si O O Si Si Si Si O O O Si Si O O O O O O O O O Si O Si O O O O O O Si Si Si O Si O Si O Si O O Si O Si Si O O O O O O O Hf O O O Hf O O O Hf O O O O Hf Hf Hf O Hf Hf Hf O Hf Hf O Hf O Hf Hf O O O Hf Hf O O O O O Hf O O O Hf O O O Hf Hf O Hf O Hf Hf O O O O O O O O O Hf O O O O O O O O O O O O O Pr O O Mo Mo O Pr O O Mo Mo Pr O O O O Pr O O O", "tags": "00101011101100111000011000001111010101111000110011001100011111110000110021212221121112122211212111211121221221111212221222212111111222112222121211111111111111111111111111", "positions_angstrom": [[1.993, 1.491, 8.799], [4.124, 2.274, 7.403], [4.124, 7.951, 12.749], [9.264, 4.665, 5.878], [8.264, 0.689, 10.362], [5.684, 2.677, 5.371], [4.754, 9.994, 9.445], [3.781, 4.053, 11.082], [8.209, 0.209, 13.145], [8.797, 4.752, 7.433], [8.632, 8.73, 9.806], [0.961, 5.744, 9.621], [2.145, 7.383, 7.863], [10.11, 0.345, 8.555], [6.491, 5.334, 10.474], [9.834, 8.802, 12.38], [3.518, 3.636, 9.56], [0.971, 0.713, 7.792], [4.201, 2.12, 5.797], [4.209, 0.537, 5.435], [8.827, 8.846, 5.888], [4.031, 2.71, 11.932], [8.727, 10.223, 9.136], [0.707, 1.694, 6.509], [6.186, 9.282, 5.867], [2.077, 8.446, 6.63], [9.853, 7.606, 6.198], [4.667, 9.713, 6.256], [4.792, 1.335, 11.625], [7.232, 8.4, 12.042], [7.751, 4.898, 11.409], [6.579, 4.523, 9.073], [0.854, 7.152, 8.827], [7.941, 1.152, 11.868], [7.365, 2.613, 7.502], [5.07, 5.042, 11.18], [4.688, 10.034, 7.844], [3.66, 9.138, 10.292], [0.919, 6.779, 12.074], [0.745, 8.298, 9.999], [4.191, 0.08, 12.463], [10.065, 7.369, 7.824], [2.804, 2.816, 5.224], [7.881, 3.848, 8.42], [4.702, 1.018, 10.032], [8.948, 3.82, 11.173], [1.689, 9.894, 7.235], [1.978, 3.761, 7.501], [10.378, 4.407, 11.586], [6.669, 6.863, 10.037], [3.549, 8.567, 5.955], [7.71, 10.076, 7.891], [3.484, 9.174, 11.938], [1.067, 5.429, 11.225], [2.926, 2.761, 8.37], [8.186, 3.61, 5.205], [1.425, 3.113, 6.115], [6.16, 9.398, 9.91], [5.929, 3.926, 15.05], [9.872, 4.017, 16.202], [7.198, 8.315, 10.444], [8.728, 2.543, 12.134], [6.349, 1.493, 12.065], [0.686, 8.322, 11.638], [9.304, 6.249, 5.462], [7.235, 2.443, 5.88], [7.643, 9.903, 6.281], [7.726, 0.898, 5.589], [8.875, 3.379, 9.615], [2.486, 4.802, 11.655], [0.268, 4.088, 5.545], [0.856, 7.983, 5.646], [8.331, 4.814, 24.742], [7.712, 5.946, 16.601], [1.787, 3.061, 24.366], [5.108, 4.791, 16.144], [8.329, 1.314, 24.738], [0.316, 10.062, 22.981], [9.702, 8.311, 23.268], [4.19, 1.378, 21.187], [6.856, 1.685, 20.27], [0.314, 3.063, 22.979], [3.037, 3.106, 20.544], [2.541, 1.185, 19.413], [1.092, 2.997, 19.794], [3.039, 10.069, 22.783], [4.045, 8.291, 21.155], [1.788, 10.062, 24.369], [1.788, 6.56, 24.362], [7.039, 6.561, 24.37], [4.344, 4.829, 21.154], [8.254, 3.075, 20.649], [4.454, 8.314, 23.265], [10.432, 8.388, 19.458], [3.082, 8.314, 24.735], [2.398, 7.253, 17.557], [3.304, 6.456, 20.608], [1.922, 4.967, 20.722], [7.035, 3.061, 24.367], [9.403, 9.05, 15.144], [0.44, 1.082, 19.519], [8.465, 5.194, 15.068], [0.639, 1.313, 24.795], [7.522, 3.321, 15.384], [3.082, 4.811, 24.733], [9.702, 1.312, 23.267], [5.476, 1.746, 18.812], [5.891, 8.316, 24.795], [5.564, 3.061, 22.977], [5.176, 0.46, 16.953], [3.843, 8.385, 16.322], [9.586, 4.749, 21.161], [3.253, 10.119, 20.525], [3.04, 6.563, 22.779], [9.357, 8.224, 21.16], [5.566, 6.564, 22.98], [4.449, 1.311, 23.267], [0.641, 4.815, 24.792], [9.485, 6.511, 19.174], [8.29, 10.062, 22.784], [7.037, 10.062, 24.367], [9.7, 4.812, 23.267], [8.332, 8.312, 24.74], [8.821, 2.558, 17.064], [0.641, 8.309, 24.793], [8.159, 6.421, 20.71], [0.361, 4.893, 19.47], [6.17, 8.296, 17.592], [8.637, 0.753, 16.091], [9.313, 9.996, 18.993], [7.141, 4.724, 20.197], [8.288, 6.562, 22.784], [0.316, 6.561, 22.973], [5.89, 4.812, 24.792], [3.901, 6.408, 18.596], [8.452, 6.915, 13.84], [4.453, 4.812, 23.263], [5.888, 1.311, 24.793], [3.035, 3.058, 22.78], [3.081, 1.314, 24.743], [1.557, 7.109, 19.502], [8.286, 3.066, 22.783], [1.189, 9.785, 20.313], [5.568, 10.063, 22.974], [1.197, 5.399, 17.598], [1.883, 9.263, 12.175], [0.619, 8.705, 17.372], [4.349, 3.312, 19.012], [6.754, 8.894, 14.531], [6.891, 2.578, 17.743], [4.952, 6.979, 14.54], [6.804, 7.628, 20.109], [9.588, 1.446, 21.064], [8.317, 8.629, 13.575], [4.792, 9.309, 17.624], [0.027, 1.267, 17.527], [6.556, 0.868, 14.848], [5.175, 10.215, 19.376], [6.488, 5.136, 14.068], [1.156, 4.974, 15.674], [10.292, 10.14, 16.353], [6.027, 5.407, 18.189], [1.933, 3.612, 15.085], [1.029, 0.108, 15.344], [5.202, 2.608, 14.552], [0.007, 5.652, 14.503], [7.467, 9.821, 20.533], [9.294, 3.324, 18.909], [2.473, 6.314, 15.66], [3.193, 9.002, 18.603]]}, "structure_after_r2SCAN": {"cell_angstrom": [10.5, 10.5, 30.0], "elements": "O O O Si O O Si Si O O O O O O Si O O Si Si O O O Si O O Si Si Si Si O O O Si Si O O O O O O O O O Si O Si O O O O O O Si Si Si O Si O Si O Si O O Si O Si Si O O O O O O O Hf O O O Hf O O O Hf O O O O Hf Hf Hf O Hf Hf Hf O Hf Hf O Hf O Hf Hf O O O Hf Hf O O O O O Hf O O O Hf O O O Hf Hf O Hf O Hf Hf O O O O O O O O O Hf O O O O O O O O O O O O O Pr O O Mo Mo O Pr O O Mo Mo Pr O O O O Pr O O O", "tags": "00101011101100111000011000001111010101111000110011001100011111110000110021212221121112122211212111211121221221111212221222212111111222112222121211111111111111111111111111", "positions_angstrom": [[1.993, 1.491, 8.799], [4.124, 2.274, 7.403], [4.204, 7.945, 12.715], [9.264, 4.665, 5.878], [8.304, 0.708, 10.361], [5.684, 2.677, 5.371], [4.763, 10.008, 9.446], [3.791, 4.049, 11.077], [8.3, 0.296, 13.135], [8.797, 4.752, 7.433], [8.627, 8.735, 9.814], [0.948, 5.74, 9.611], [2.145, 7.383, 7.863], [10.11, 0.345, 8.555], [6.488, 5.379, 10.452], [9.888, 8.875, 12.373], [3.524, 3.637, 9.553], [0.971, 0.713, 7.792], [4.201, 2.12, 5.797], [4.209, 0.537, 5.435], [8.827, 8.846, 5.888], [4.036, 2.71, 11.931], [8.729, 10.224, 9.137], [0.707, 1.694, 6.509], [6.186, 9.282, 5.867], [2.077, 8.446, 6.63], [9.853, 7.606, 6.198], [4.667, 9.713, 6.256], [4.787, 1.33, 11.616], [7.294, 8.426, 12.083], [7.785, 4.99, 11.352], [6.592, 4.57, 9.049], [0.854, 7.152, 8.827], [7.947, 1.195, 11.845], [7.365, 2.613, 7.502], [5.091, 5.021, 11.169], [4.688, 10.034, 7.844], [3.685, 9.119, 10.273], [0.903, 6.781, 12.056], [0.753, 8.303, 9.991], [4.175, 0.08, 12.437], [10.065, 7.369, 7.824], [2.804, 2.816, 5.224], [7.881, 3.848, 8.42], [4.678, 1.034, 10.017], [8.943, 3.868, 11.159], [1.689, 9.894, 7.235], [1.978, 3.761, 7.501], [10.384, 4.411, 11.591], [6.603, 6.926, 10.06], [3.549, 8.567, 5.955], [7.71, 10.076, 7.891], [3.527, 9.15, 11.923], [1.072, 5.431, 11.213], [2.926, 2.761, 8.37], [8.186, 3.61, 5.205], [1.425, 3.113, 6.115], [6.182, 9.468, 9.961], [6.144, 4.071, 14.997], [10.133, 4.129, 16.149], [7.194, 8.351, 10.483], [8.662, 2.617, 12.128], [6.35, 1.451, 12.039], [0.714, 8.331, 11.629], [9.304, 6.249, 5.462], [7.235, 2.443, 5.88], [7.643, 9.903, 6.281], [7.726, 0.898, 5.589], [8.871, 3.386, 9.614], [2.494, 4.809, 11.634], [0.268, 4.088, 5.545], [0.856, 7.983, 5.646], [8.644, 4.997, 24.698], [7.947, 5.985, 16.687], [2.1, 3.244, 24.322], [5.292, 4.946, 16.062], [8.642, 1.498, 24.694], [0.628, 10.246, 22.937], [10.015, 8.495, 23.223], [4.52, 1.574, 21.114], [7.179, 1.838, 20.267], [0.626, 3.247, 22.935], [3.328, 3.303, 20.527], [2.866, 1.363, 19.348], [1.404, 3.166, 19.776], [3.351, 10.252, 22.739], [4.318, 8.47, 21.12], [2.1, 10.246, 24.324], [2.101, 6.744, 24.318], [7.351, 6.745, 24.326], [4.637, 5.01, 21.101], [8.552, 3.258, 20.619], [4.767, 8.497, 23.22], [10.74, 8.558, 19.408], [3.395, 8.497, 24.69], [2.733, 7.44, 17.532], [3.587, 6.641, 20.573], [2.204, 5.153, 20.68], [7.347, 3.245, 24.323], [9.473, 9.251, 15.18], [0.76, 1.272, 19.45], [8.687, 5.328, 15.118], [0.952, 1.496, 24.75], [7.713, 3.44, 15.402], [3.395, 4.995, 24.688], [10.014, 1.496, 23.223], [5.736, 1.898, 18.87], [6.203, 8.499, 24.751], [5.876, 3.244, 22.932], [5.544, 0.662, 16.986], [4.232, 8.521, 16.325], [9.896, 4.927, 21.126], [3.55, 10.284, 20.485], [3.353, 6.747, 22.734], [9.688, 8.419, 21.116], [5.879, 6.747, 22.936], [4.762, 1.495, 23.223], [0.954, 4.998, 24.748], [9.801, 6.694, 19.145], [8.602, 10.246, 22.739], [7.35, 10.246, 24.322], [10.012, 4.996, 23.223], [8.645, 8.496, 24.696], [9.037, 2.754, 17.071], [0.954, 8.493, 24.749], [8.447, 6.622, 20.666], [0.637, 5.052, 19.439], [6.539, 8.498, 17.655], [8.753, 0.923, 16.204], [9.599, 10.137, 18.877], [7.454, 4.91, 20.192], [8.601, 6.746, 22.74], [0.629, 6.745, 22.929], [6.202, 4.995, 24.747], [4.194, 6.549, 18.564], [8.592, 7.077, 13.957], [4.766, 4.995, 23.218], [6.201, 1.495, 24.749], [3.348, 3.241, 22.735], [3.393, 1.497, 24.698], [1.883, 7.319, 19.455], [8.598, 3.249, 22.738], [1.491, 9.976, 20.247], [5.881, 10.247, 22.93], [1.484, 5.563, 17.565], [1.929, 9.23, 12.175], [0.889, 8.875, 17.307], [4.632, 3.494, 18.982], [6.824, 9.045, 14.544], [7.112, 2.902, 17.849], [5.151, 7.102, 14.546], [7.103, 7.866, 20.18], [9.904, 1.611, 21.0], [8.402, 8.756, 13.596], [5.159, 9.486, 17.626], [0.259, 1.458, 17.483], [6.778, 1.025, 14.872], [5.496, 10.352, 19.392], [6.75, 5.286, 14.061], [1.412, 5.196, 15.655], [10.43, 10.281, 16.384], [6.197, 5.352, 18.195], [2.159, 3.858, 14.972], [1.098, 0.273, 15.313], [5.429, 2.766, 14.46], [0.203, 5.916, 14.579], [7.838, 10.028, 20.504], [9.604, 3.522, 18.884], [2.743, 6.527, 15.617], [3.521, 9.178, 18.556]]}, "notes_on_the_results": {"known_limit": "Where our DFT code holds a lanthanide's 4f shell in the core, it uses pslibrary's PAW files with an added f projector. That projector was set by agreement with VASP, so a repeat in VASP isn't wholly independent. "}, "run_times": ["melt and quench of 2 cells with the learned potential PET-MAD, 64 runs (170 atoms): 4,188 to 8,327 s each on 4 vCPUs (AMD EPYC).", "r²SCAN relaxation in our DFT code, 128 runs (170 atoms): 178 to 1,289 s each on 16 vCPUs (AMD EPYC, Intel Xeon).", "HSE06 single point in our DFT code, 4 runs (170 atoms): 519 to 1,327 s each on 16 vCPUs (AMD EPYC, Intel Xeon)."]}